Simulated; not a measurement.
{"formula": "Sc2Ag3Ga2", "space_group": "Cmmm", "property": "orbital make-up of the electronic states", "method": {"name": "r²SCAN, with Löwdin's projections of the states", "program": "our DFT code", "known_error": "In our tests on 61 crystals, our DFT code and VASP agreed within 0.05 eV on a centre and 1 point on a share nine times in ten, but another choice of orbitals often changes a share by 10 to 60% of itself, and typically moves a centre by 0.1 eV, or by 0.3 for an early metal's d and 0.7 for a metal's p."}, "notes": ["Our DFT code projects the states on free atoms' orbitals, made orthogonal by Löwdin's method, and our own script averages over energy, so counts and shares are approximate.", "A shell's centre is the mean energy of the middle 80% of its filled states, over all its element's atoms, and its marks are the means around their 10% and 90% points. Its count includes its share of the bonds, so a formally empty shell has one too.", "Energies are from the Fermi level, and states are counted down to −12 eV, or −17 for Sc 3d, Ga 4s and Ga 4p. A shell may have gaps between its marks, so its centre is a mean and needn't be a level. Weight in a distant band can pull a mark far out, and the centre too.", "Densities of states are of both spins, and are converged to about 5%, except beside narrow peaks and in dips. Those at the Fermi level are averaged over about 0.1 eV, so beside a steep edge they take in its tail.", "The rest of the states lies in shells that aren't named, such as most elements' outer s, or in no orbital, as between the atoms. Most metals' empty p shells aren't projected on, so their neighbours' counts and shares take in part of that weight.", "The d shell of Sc is wide enough to take in part of the neighbours' states, so its weight in the filled states and at the Fermi level can be too high."], "values": {"filled_shells": {"Sc 3d": {"electrons_per_atom": 1.9, "centre_eV": -1.9, "lower_mark_eV": -5.9, "upper_mark_eV": -0.2}, "Ag 4d": {"electrons_per_atom": 9.8, "centre_eV": -5.0, "lower_mark_eV": -6.0, "upper_mark_eV": -3.9}, "Ga 4s": {"electrons_per_atom": 1.1, "centre_eV": -7.06, "lower_mark_eV": -9.7, "upper_mark_eV": -2.7}, "Ga 4p": {"electrons_per_atom": 2.5, "centre_eV": -3.23, "lower_mark_eV": -7.4, "upper_mark_eV": -0.9}}, "states_at_the_fermi_level_per_eV_per_atom": 0.52, "mean_states_per_eV_per_atom_in_ranges_from_the_fermi_level": {"−1.5 to 0 eV": 0.4, "−0.3 to 0 eV": 0.49, "0 to 0.3 eV": 0.56, "0 to 1.5 eV": 0.6}, "shares_at_the_fermi_level_percent": {"Sc 3d": 57, "Ga 4p": 11, "Ag 4d": 4, "Ga 4s": 2, "the rest": 26}, "states_at_the_fermi_level_per_eV_per_atom_of_its_element": {"Sc 3d": 1.04, "Ag 4d": 0.054, "Ga 4s": 0.035, "Ga 4p": 0.19}}, "structure": {"cell": {"a": 4.099, "b": 18.973, "c": 3.274}, "sites": [["Sc", "4i", 0, 0.1586, 0], ["Ag", "2a", 0, 0, 0], ["Ag", "4j", 0, 0.4283, 0.5], ["Ga", "4j", 0, 0.2875, 0.5]], "relaxed_in": "r²SCAN", "starting_structure": "a calculated one from the Alexandria database"}, "ground_state": {"method": "r²SCAN", "program": "our DFT code", "energy_above_hull_meV_per_atom": 60, "magnetic_order": "none"}, "notes_on_the_results": {"notes": ["Within 1.5 eV of the Fermi level the density of states, per eV and atom and averaged over about 0.1 eV, is highest (1.07) at +1.35 eV. Within 1.5 eV of the Fermi level it is lowest (0.33) at −1.15 eV."]}, "run_times": {"this_property": ["Our DFT code, r²SCAN single point with density of states (7 atoms, 891 k-points, 5,120-point k-mesh for the density of states): 28 s on 16 vCPUs (AMD EPYC)."]}}